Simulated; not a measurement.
{"formula": "Ti6MoFe5", "space_group": "Cmmm", "property": "orbital make-up of the electronic states", "method": {"name": "r²SCAN, with Löwdin's projections of the states", "program": "our DFT code", "known_error": "In our tests on 61 crystals, our DFT code and VASP agreed within 0.05 eV on a centre and 1 point on a share nine times in ten, but another choice of orbitals often changes a share by 10 to 60% of itself, and typically moves a centre by 0.1 eV, or by 0.3 for an early metal's d and 0.7 for a metal's p."}, "notes": ["Our DFT code projects the states on free atoms' orbitals, made orthogonal by Löwdin's method, and our own script averages over energy, so counts and shares are approximate.", "A shell's centre is the mean energy of the middle 80% of its filled states, over all its element's atoms, and its marks are the means around their 10% and 90% points. Its count includes its share of the bonds, so a formally empty shell has one too.", "Energies are from the Fermi level, and states are counted down to −12 eV, or −17 for Ti 3d and Mo 4d. A shell may have gaps between its marks, so its centre is a mean and needn't be a level. Weight in a distant band can pull a mark far out, and the centre too.", "Densities of states are of both spins, and are converged to about 5%, except beside narrow peaks and in dips. Those at the Fermi level are averaged over about 0.1 eV, so beside a steep edge they take in its tail.", "The rest of the states lies in shells that aren't named, such as most elements' outer s, or in no orbital, as between the atoms. Most metals' empty p shells aren't projected on, so their neighbours' counts and shares take in part of that weight.", "The remaining notes are on the crystal's structure and ground state.", "r²SCAN puts the magnetic metals Cr, Fe and Co too low in energy beside many of their compounds, so one that has been made can seem unstable, most of all where that element is among its competing phases.", "r²SCAN can give a metal moments that are too large, or that the real one lacks, and can choose the wrong order."], "values": {"filled_shells": {"Ti 3d": {"electrons_per_atom": 2.9, "centre_eV": -1.79, "lower_mark_eV": -3.5, "upper_mark_eV": -0.5}, "Mo 4d": {"electrons_per_atom": 5.6, "centre_eV": -1.77, "lower_mark_eV": -3.5, "upper_mark_eV": -0.6}, "Fe 3d": {"electrons_per_atom": 6.9, "centre_eV": -1.95, "lower_mark_eV": -3.3, "upper_mark_eV": -0.5}}, "states_at_the_fermi_level_per_eV_per_atom": 0.64, "mean_states_per_eV_per_atom_in_ranges_from_the_fermi_level": {"−1.5 to 0 eV": 1.39, "−0.3 to 0 eV": 0.96, "0 to 0.3 eV": 0.53, "0 to 1.5 eV": 0.68}, "shares_at_the_fermi_level_percent": {"Fe 3d": 45, "Ti 3d": 30, "Mo 4d": 7, "the rest": 18}, "states_at_the_fermi_level_per_eV_per_atom_of_its_element": {"Ti 3d": 0.38, "Mo 4d": 0.56, "Fe 3d": 0.69}}, "structure": {"cell": {"a": 4.263, "b": 12.801, "c": 6.066}, "sites": [["Ti", "4k", 0, 0, 0.2544], ["Ti", "8n", 0, 0.331, 0.2523], ["Mo", "2b", 0.5, 0, 0], ["Fe", "2c", 0.5, 0, 0.5], ["Fe", "4i", 0, 0.1687, 0], ["Fe", "4j", 0, 0.1669, 0.5]], "relaxed_in": "r²SCAN", "starting_structure": "a calculated one from the Alexandria database"}, "ground_state": {"method": "r²SCAN", "program": "our DFT code", "energy_above_hull_meV_per_atom": 50, "magnetic_order": "ferrimagnetic"}, "notes_on_the_results": {"notes": ["Within 1.5 eV of the Fermi level the density of states, per eV and atom and averaged over about 0.1 eV, is highest (1.79) at −0.95 eV. Within 1.5 eV of the Fermi level it is lowest (0.49) at +0.80 eV."]}, "run_times": {"this_property": ["Our DFT code, r²SCAN single point with density of states, 2 runs (12 atoms, 486 k-points, 2,816-point k-mesh for the density of states, spin-polarised): 2.8 to 6.8 min each on 16 vCPUs (Intel Xeon)."]}}